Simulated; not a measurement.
{"formula": "Ba4B11O20F", "space_group": "Cmc2_1", "property": "spin–orbit splittings at the band edges", "method": {"name": "r²SCAN with spin–orbit coupling", "program": "dft", "known_error": "In our tests on 11 semiconductors with no atom heavier than tellurium, r²SCAN's split-off energies were typically 5% under the measured ones (in Carrier and Wei, arXiv:cond-mat/0403409), while its gaps are usually too narrow, and its spin splittings have had only one test against measurement (Sakano et al., arXiv:1205.3005)."}, "notes": ["The bands, and so the gap, were made self-consistent with spin–orbit coupling, with no atom moved.", "Coordinates of k are in the reciprocal axes of the conventional cell.", "The remaining notes are on the crystal's structure and ground state.", "The gap in r²SCAN is typically 20 to 30% too narrow, by our tests."], "values": {"r²SCAN_gap_without_the_coupling_eV": 5.59, "r²SCAN_gap_with_the_coupling_eV": 5.6, "valence_top_at": "near k = (0.14, 0.03, 0.25)", "conduction_bottom_at": "Γ", "valence_spin_splitting_meV": 0, "conduction_spin_splitting_meV": 0, "conduction_spin_splitting_coefficient_α_eV_Å": "under 0.05"}, "structure": {"cell": {"a": 18.841, "b": 10.727, "c": 8.648}, "sites": [["Ba", "4a", 0, 0.0845, 0], ["Ba", "4a", 0, 0.3283, 0.3689], ["Ba", "8b", 0.1728, 0.2519, 0.7037], ["B", "4a", 0, 0.3279, 0.7795], ["B", "8b", 0.0652, 0.4167, 0.0112], ["B", "8b", 0.148, 0.2536, 0.1033], ["B", "8b", 0.1627, 0.0993, 0.3143], ["B", "8b", 0.1798, 0.032, 0.0493], ["B", "8b", 0.19, 0.4671, 0.0295], ["O", "4a", 0, 0.2421, 0.6663], ["O", "4a", 0, 0.4761, 0.0544], ["O", "8b", 0.063, 0.369, 0.8481], ["O", "8b", 0.08, 0.3129, 0.1144], ["O", "8b", 0.1224, 0.4878, 0.5188], ["O", "8b", 0.1425, 0.1435, 0.0029], ["O", "8b", 0.1535, 0.0794, 0.4688], ["O", "8b", 0.1652, 0.0014, 0.214], ["O", "8b", 0.1713, 0.2185, 0.262], ["O", "8b", 0.203, 0.3409, 0.0395], ["O", "8b", 0.2434, 0.4471, 0.5291], ["F", "4a", 0, 0.0888, 0.2957]], "relaxed_in": "r²SCAN", "starting_structure": "a measured one from the Crystallography Open Database"}, "ground_state": {"method": "r²SCAN", "program": "dft", "energy_above_hull_meV_per_atom": 0, "magnetic_order": "none"}, "notes_on_the_results": {"notes": ["Without the coupling, neither edge is a threefold level that lies clear of the other bands, so no split-off energy is given.", "Spins at the valence edge: the band's two branches lie within 1 meV of each other. The edge lies 0.188 Å⁻¹ from Γ, where time reversal makes them meet, and 7.9 meV higher than the band there. That is more than the splitting, so the edge has been moved by something else, and no linear coefficient describes it.", "Spins at the conduction edge: the band's two branches lie within 1 meV of each other. Near Γ they have no splitting that is linear in k, or one with a coefficient under 0.05 eV Å. The fit gives about 0.012, which is too small to be resolved here."]}, "run_times": {"this_property": ["r²SCAN+SOC single point with band energies (72 atoms, 16 k-points, with a search for the band edges over many further k-points): 9.4 min on 16 vCPUs (AMD EPYC)."]}}